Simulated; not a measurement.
{"formula": "Ru2GaB", "space_group": "Cmcm", "property": "electric field gradients and quadrupole couplings", "method": {"name": "r²SCAN", "program": "dft", "known_error": "In our tests on 74 crystals, 83 quadrupole couplings of various elements lay typically 10% from the measured ones, and within 25% four times in five, though small ones can be far off."}, "notes": ["The gradients are for atoms at rest. Vzz is the tensor's principal value of largest size. A coupling is the size of eQVzz/h, for the isotope's tabulated quadrupole moment Q (Stone, IAEA, INDC(NDS)-0833, 2021)."], "caution": "Some of these results are doubtful; see the notes after them.", "structure": {"cell": {"a": 2.952, "b": 10.753, "c": 5.954}, "sites": [["Ru", "8f", 0, 0.1426, 0.003], ["Ga", "4c", 0, 0.4938, 0.25], ["B", "4c", 0, 0.7133, 0.25]], "relaxed_in": "r²SCAN", "starting_structure": "a calculated one from the Open Quantum Materials Database"}, "values": {"sites": {"Ru": {"Vzz_1e21_V_per_m2": -6.95, "asymmetry": 0.18, "isotope": "101Ru", "quadrupole_coupling_size_MHz": 77.3, "highest_NQR_line_MHz": 23.0}, "Ga": {"Vzz_1e21_V_per_m2": 0.89, "asymmetry": 0.94, "Vzz_axis": "along a", "isotope": "69Ga", "quadrupole_coupling_size_MHz": 3.68, "highest_NQR_line_MHz": 2.1}, "B": {"Vzz_1e21_V_per_m2": -0.38, "asymmetry": 0.34, "isotope": "11B", "quadrupole_coupling_size_MHz": 0.373, "highest_NQR_line_MHz": 0.19}}}, "ground_state": {"method": "r²SCAN", "program": "dft", "energy_above_hull_meV_per_atom": 0, "magnetic_order": "none"}, "notes_on_the_results": {"notes": ["By Löwdin's projections, Ga's p orbital along the axis of Vzz holds 0.72 electrons, and the two across it 0.73 each on average. These counts move charge from anions to cations, so they compare only between sites with like neighbours, and to about 0.03 electron. In our tests an imbalance of under 0.2 electron followed the gradient poorly.", "At Ru and B, a coarser mesh of k-points may change the gradient by up to a quarter, or by 0.04 × 10²¹ V/m² where it is small.", "Where the asymmetry is near 1, Vzz's sign and axis say little."]}, "run_times": {"this_property": ["r²SCAN single point with electric field gradients, 2 runs (8 atoms): 12 s (2,160 k-points) and 16 s (4,200 k-points) on 16 vCPUs (AMD EPYC).", "r²SCAN single point (8 atoms, 1,120 k-points): 28 s on 4 vCPUs (AMD EPYC).", "Together these used 9.3 vCPU-minutes."]}}